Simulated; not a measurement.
{"formula": "Ti3Pd4Si4", "space_group": "Immm", "property": "orbital make-up of the electronic states", "method": {"name": "r²SCAN, with Löwdin's projections of the states", "program": "our DFT code", "known_error": "In our tests on 61 crystals, our DFT code and VASP agreed within 0.05 eV on a centre and 1 point on a share nine times in ten, but another choice of orbitals often changes a share by 10 to 60% of itself, and typically moves a centre by 0.1 eV, or by 0.3 for an early metal's d and 0.7 for a metal's p."}, "notes": ["Our DFT code projects the states on free atoms' orbitals, made orthogonal by Löwdin's method, and our own script averages over energy, so counts and shares are approximate.", "A shell's centre is the mean energy of the middle 80% of its filled states, over all its element's atoms, and its marks are the means around their 10% and 90% points. Its count includes its share of the bonds, so a formally empty shell has one too.", "Energies are from the Fermi level, and states are counted down to −12 eV, or −17 for Ti 3d and Si 3p. A shell may have gaps between its marks, so its centre is a mean and needn't be a level. Weight in a distant band can pull a mark far out, and the centre too.", "Densities of states are of both spins, and are converged to about 5%, except beside narrow peaks and in dips. Those at the Fermi level are averaged over about 0.1 eV, so beside a steep edge they take in its tail.", "The rest of the states lies in shells that aren't named, such as most elements' outer s, or in no orbital, as between the atoms. Most metals' empty p shells aren't projected on, so their neighbours' counts and shares take in part of that weight."], "caution": "The crystal's structure or ground state is in some doubt; see the notes after the results.", "values": {"filled_shells": {"Ti 3d": {"electrons_per_atom": 2.9, "centre_eV": -1.83, "lower_mark_eV": -5.5, "upper_mark_eV": -0.3}, "Pd 4d": {"electrons_per_atom": 9.2, "centre_eV": -4.42, "lower_mark_eV": -6.3, "upper_mark_eV": -2.3}, "Si 3p": {"electrons_per_atom": 3.1, "centre_eV": -3.88, "lower_mark_eV": -6.7, "upper_mark_eV": -0.9}}, "states_at_the_fermi_level_per_eV_per_atom": 0.29, "mean_states_per_eV_per_atom_in_ranges_from_the_fermi_level": {"−1.5 to 0 eV": 0.53, "−0.3 to 0 eV": 0.5, "0 to 0.3 eV": 0.42, "0 to 1.5 eV": 0.76}, "shares_at_the_fermi_level_percent": {"Ti 3d": 59, "Pd 4d": 19, "Si 3p": 16, "the rest": 6}, "states_at_the_fermi_level_per_eV_per_atom_of_its_element": {"Ti 3d": 0.63, "Pd 4d": 0.15, "Si 3p": 0.13}}, "structure": {"cell": {"a": 3.852, "b": 6.763, "c": 12.664}, "sites": [["Ti", "2a", 0, 0, 0], ["Ti", "4j", 0.5, 0, 0.383], ["Pd", "8l", 0, 0.2961, 0.3271], ["Si", "4h", 0, 0.1796, 0.5], ["Si", "4i", 0, 0, 0.2158]], "relaxed_in": "r²SCAN", "starting_structure": "a calculated one from the Alexandria database"}, "ground_state": {"method": "r²SCAN", "program": "our DFT code", "energy_above_hull_meV_per_atom": 74, "magnetic_order": "antiferromagnetic", "kind_of_order_is_decided_in_this_method": false}, "notes_on_the_results": {"notes": ["Within 1.5 eV of the Fermi level the density of states, per eV and atom and averaged over about 0.1 eV, is highest (1.15) at +1.45 eV. Within 1.5 eV of the Fermi level it is lowest (0.27) at +0.05 eV.", "The remaining notes are on the crystal's structure and ground state.", "The magnetic order is undecided, since the lowest states are too close to rank with confidence. Only some starts reach its moments, and DFT often gives such a metal moments that the real one lacks, so this one's may not be real."]}, "run_times": {"this_property": ["Our DFT code, r²SCAN single point with density of states (22 atoms, 180 k-points, 1,089-point k-mesh for the density of states, spin-polarised): 2.0 min on 16 vCPUs (AMD EPYC)."]}}